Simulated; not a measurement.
{"formula": "Li6CoOF6", "space_group": "C2/m", "property": "band gap", "method": {"name": "HSE06, without phonons or spin–orbit coupling", "program": "dft", "known_error": "In our tests on 44 magnetic insulators of 3d metals, HSE06 missed the measured gap, mostly an edge of absorption, by 0.7 eV on average, and was usually too wide."}, "notes": ["Whether the gap is direct is judged in the zone of the magnetic cell, which is twice as large as the crystal's primitive cell and folds its bands.", "Excitations within a partly filled d shell can absorb light far below this gap.", "The remaining notes are on the crystal's structure and ground state.", "r²SCAN+U can choose the wrong magnetic order, or give one to a crystal that really has none.", "With a U, an order of the d orbitals can distort a crystal far more than it really does."], "structure": {"cell": {"a": 28.641, "b": 2.868, "c": 2.866, "beta": 95.42}, "sites": [["Li", "4i", 0.1464, 0, 0.1521], ["Li", "4i", 0.2847, 0, 0.2827], ["Li", "4i", 0.4247, 0, 0.4174], ["Co", "2a", 0, 0, 0], ["O", "2d", 0, 0.5, 0.5], ["F", "4i", 0.0774, 0, 0.0885], ["F", "4i", 0.2154, 0, 0.2174], ["F", "4i", 0.354, 0, 0.348]], "relaxed_in": "r²SCAN+U (U = 2.3 eV on Co)", "starting_structure": "a calculated one from the Materials Project"}, "values": {"band_gap_eV": 3.93, "gap_type": "indirect", "least_direct_gap_eV": 4.15, "sizes_of_the_largest_moments_within_atomic_spheres_μB": {"Co": 2.57}}, "ground_state": {"method": "r²SCAN+U", "program": "dft", "energy_above_hull_meV_per_atom": 29, "band_gap_eV": 2.71, "magnetic_order": "antiferromagnetic"}, "notes_on_the_results": {"notes": ["The remaining notes are on the crystal's structure and ground state.", "The crystal's structure is within 0.1 Å of space group I4/mmm.", "The crystal's relaxation began in space group I4/mmm with 14 atoms in the primitive cell, and didn't keep that symmetry."]}, "run_times": {"this_property": ["HSE06 single point with band energies (28 atoms, 49 k-points, bands at 6 k-points, spin-polarised): 83 s on 16 vCPUs (Intel Xeon)."]}}